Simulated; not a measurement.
{"material": "amorphous SiO₂/largely crystalline HfO₂ with an oxide layer of 50% B and 50% Ra", "family": "dipole layers between amorphous silica and largely crystalline hafnia", "design": {"dopant": "Ra", "codopant": "B", "share": 50}, "added_cations_1e14_per_cm2": {"B": 3.63, "Ra": 3.63}, "method": "Learned potentials made this structure. NEP89 quenched the two films, and PET-MAD relaxed them, and then, with every mass set to 25 u, melted the middle of the stack at 5000 K, held it at 3200 K for 4.5 ps, cooled it to 1400 K in 9 ps and then to 100 K, and relaxed it. r²SCAN at 500 eV (PAW, Γ point, dipole correction) then relaxed it for up to 12 steps, towards 0.12 eV/Å. Atoms tagged 0 stayed where the potentials put them, and those tagged 2 moved as one body. The undoped stacks' and crystalline oxides' values were calculated beforehand in the DFT code, with the same PAW files. A threshold shift is the vacuum step of a blank, which is the same stack with a layer of HfO₂, less this stack's.", "check_against_measurements": "This method missed its check: for six elements, differences between mean shifts were 0.32 V off, where 0.25 was allowed and predicting no change gives 0.44. That supports a large change's direction, and not its size. The other quantities are unchecked. No measured shift was compared for B. No measured shift was compared for Ra.", "limits": "There is no silicon channel, gate metal or fixed charge, and the layer was put at the interface by hand. The potentials have no explicit long-range electrostatics. PET-MAD's energies favour large dipoles more than r²SCAN's do, so it probably exaggerates differences between layers. The slab's free faces can set its gap. The melt's height is fixed by an assumed volume for each oxide, which the added thickness mostly repeats.", "note": "This is one small glass. Its step scatters from glass to glass by 0.6 to 1.2 V, depending on the layer, so only the mean of many is a prediction. A state's shares are as the DFT code divides it among the atoms, and another division would give other shares.", "zero_of_the_shifts": "The blank only adds HfO₂ to HfO₂, which should shift nothing, yet its vacuum step lies 0.26 ± 0.05 V from that of the stack with no layer, for an unknown cause. So the zero of these shifts is unsure by about that much, and those from the blank were mostly more negative than the measured ones.", "threshold_shift_of_all_cells_V": {"mean": -0.933, "standard_error": 0.08, "cells": 128, "mean_from_the_stack_with_no_layer": -0.669}, "r2SCAN": {"vacuum_step_hafnia_less_silica_eV": -1.705, "slab_gap_eV": 3.129, "highest_filled_state_shares": {"O": 0.95, "Si": 0.01, "Hf": 0.01, "B": 0.02, "Ra": 0.01}, "lowest_empty_state_shares": {"O": 0.4, "Si": 0.0, "Hf": 0.6, "B": 0.0, "Ra": 0.0}, "threshold_shift_V": 0.678, "largest_force_left_eV_per_angstrom": 0.063, "dopants": {"B": {"effective_coordination_number": 2.95, "oxygen_bond_angstrom": 1.369, "share_of_its_oxygens_on_Si": 0.25, "share_of_its_oxygens_on_Hf": 0.67}, "Ra": {"effective_coordination_number": 5.89, "oxygen_bond_angstrom": 2.801, "share_of_its_oxygens_on_Si": 0.29, "share_of_its_oxygens_on_Hf": 0.71}}, "Si_O_Si_bridges": 46, "oxygens_on_one_Si": 5, "O_O_bonds": 0}, "structure_from_the_learned_potentials": {"cell_angstrom": [10.5, 10.5, 30.0], "elements": "O Si O Si O O O O O O Si O Si O O O O Si O Si O O O Si O O Si O O O O Si Si Si O O Si O Si O O O O O O O Si Si Si O Si O Si Si O Si O O O O Si O Si Si O O O O O O Si O O Hf O O O O O O O Hf O O Hf O O Hf Hf Hf Hf O O O O O Hf O O O O O Hf O Hf Hf Hf O Hf O Hf Hf O O O Hf O Hf Hf O O O O Hf O O O O O O Hf O O Hf O O Hf O O Hf Hf O O O O O B B B O O Ra O Ra O O Ra Ra O O B O", "tags": "100011000101101101011011100110011111000111001110001001111000010000000100112112122211122211122211212112212121122112112112212212222112221121122211111111111111111111", "positions_angstrom": [[0.367, 4.172, 12.833], [8.499, 0.38, 6.708], [6.005, 5.307, 8.3], [9.253, 5.872, 7.243], [8.073, 2.415, 11.933], [7.001, 3.959, 10.186], [2.183, 1.842, 8.489], [8.112, 10.235, 8.151], [0.698, 2.908, 6.568], [6.255, 9.076, 9.767], [9.8, 2.844, 7.415], [9.763, 5.463, 10.823], [0.987, 1.861, 9.542], [5.594, 0.103, 7.682], [2.947, 3.052, 12.382], [9.114, 0.131, 11.606], [1.512, 9.627, 8.157], [6.491, 8.037, 10.988], [10.091, 1.973, 8.752], [9.313, 6.863, 10.122], [4.403, 3.825, 10.11], [7.318, 10.379, 5.696], [6.951, 1.011, 10.01], [4.14, 4.03, 11.706], [7.04, 8.675, 12.412], [7.854, 5.862, 6.411], [1.434, 7.113, 6.394], [0.934, 0.504, 10.381], [2.55, 8.458, 10.156], [1.994, 0.681, 6.128], [9.397, 4.352, 7.782], [1.432, 8.195, 11.351], [0.236, 0.288, 11.81], [1.28, 3.018, 12.174], [8.057, 6.408, 17.347], [5.17, 7.264, 11.442], [5.011, 2.874, 6.493], [5.503, 6.865, 6.193], [4.252, 7.87, 6.201], [7.801, 7.146, 10.665], [4.519, 6.524, 14.117], [1.132, 3.097, 10.567], [9.069, 6.907, 8.506], [4.816, 9.271, 5.485], [0.032, 7.851, 10.56], [3.726, 5.467, 12.078], [7.166, 3.727, 11.772], [2.5, 8.381, 8.549], [2.096, 2.129, 6.884], [8.59, 2.023, 6.686], [3.918, 7.079, 12.628], [5.71, 4.23, 5.912], [5.738, 3.947, 9.176], [9.711, 5.292, 12.46], [8.079, 4.751, 12.618], [7.717, 0.943, 11.437], [6.784, 9.691, 14.495], [1.685, 7.072, 8.013], [0.053, 6.23, 6.275], [9.991, 10.393, 6.402], [1.025, 9.971, 6.627], [5.626, 3.582, 12.388], [6.66, 10.376, 8.863], [6.28, 5.552, 6.699], [3.852, 8.416, 7.667], [5.303, 1.534, 5.611], [3.381, 3.003, 6.459], [5.571, 2.79, 8.038], [1.128, 8.597, 5.799], [0.678, 1.581, 12.724], [5.718, 0.02, 6.058], [2.946, 6.941, 5.708], [9.769, 5.131, 19.014], [6.884, 9.587, 16.486], [6.468, 9.14, 22.695], [9.966, 9.769, 18.71], [10.347, 6.868, 16.778], [6.465, 3.894, 22.697], [9.687, 6.54, 13.406], [8.218, 3.568, 24.508], [8.218, 8.819, 24.508], [4.716, 5.008, 22.99], [0.86, 7.421, 19.656], [3.309, 0.28, 18.566], [8.517, 0.688, 18.826], [9.966, 9.142, 22.692], [1.224, 1.125, 24.455], [8.216, 10.256, 22.982], [10.06, 3.712, 20.367], [2.871, 3.885, 20.24], [6.177, 3.349, 20.511], [9.97, 1.167, 22.501], [4.718, 1.125, 24.454], [2.964, 3.895, 22.697], [4.785, 9.935, 20.814], [6.27, 4.463, 18.741], [4.718, 10.255, 22.983], [6.792, 1.8, 19.461], [1.215, 3.565, 24.515], [5.005, 5.185, 16.784], [6.623, 9.865, 18.638], [6.467, 6.418, 22.506], [2.966, 7.671, 24.087], [8.45, 7.602, 20.226], [2.966, 2.418, 24.082], [5.14, 1.078, 18.36], [9.967, 2.421, 24.083], [5.378, 0.422, 16.536], [2.75, 0.778, 20.369], [1.212, 8.818, 24.509], [1.217, 5.006, 22.99], [1.011, 6.081, 18.236], [5.621, 8.007, 16.529], [2.969, 1.172, 22.495], [8.302, 10.105, 20.81], [10.116, 8.792, 20.369], [4.713, 3.566, 24.511], [7.722, 5.989, 19.234], [4.1, 6.93, 16.06], [9.97, 3.89, 22.696], [8.21, 1.128, 24.452], [1.22, 4.854, 20.922], [1.223, 6.378, 24.459], [1.216, 10.258, 22.982], [8.041, 4.418, 20.787], [2.971, 6.421, 22.503], [2.965, 9.146, 22.7], [9.966, 6.417, 22.505], [8.219, 6.377, 24.461], [1.306, 9.977, 20.883], [6.64, 8.906, 20.405], [6.465, 1.168, 22.496], [4.718, 8.815, 24.508], [6.468, 7.669, 24.087], [4.982, 2.902, 17.481], [9.56, 2.268, 19.221], [9.967, 7.674, 24.084], [6.079, 7.191, 19.614], [4.302, 2.285, 20.15], [6.465, 2.42, 24.08], [8.219, 5.007, 22.988], [4.717, 6.375, 24.465], [1.551, 2.352, 20.302], [4.663, 4.75, 20.876], [2.857, 8.312, 15.165], [4.02, 8.782, 13.105], [3.271, 9.221, 14.18], [6.753, 9.757, 13.174], [5.383, 4.203, 17.611], [8.607, 8.346, 16.163], [2.336, 4.57, 18.528], [0.678, 9.498, 15.899], [0.912, 9.43, 12.347], [7.27, 6.628, 14.374], [6.595, 0.471, 12.539], [8.26, 0.557, 16.902], [4.648, 1.728, 14.49], [3.514, 7.603, 20.025], [2.233, 7.238, 12.345], [2.643, 7.016, 17.5], [9.026, 7.214, 16.799], [2.899, 0.014, 14.391]]}, "structure_after_r2SCAN": {"cell_angstrom": [10.5, 10.5, 30.0], "elements": "O Si O Si O O O O O O Si O Si O O O O Si O Si O O O Si O O Si O O O O Si Si Si O O Si O Si O O O O O O O Si Si Si O Si O Si Si O Si O O O O Si O Si Si O O O O O O Si O O Hf O O O O O O O Hf O O Hf O O Hf Hf Hf Hf O O O O O Hf O O O O O Hf O Hf Hf Hf O Hf O Hf Hf O O O Hf O Hf Hf O O O O Hf O O O O O O Hf O O Hf O O Hf O O Hf Hf O O O O O B B B O O Ra O Ra O O Ra Ra O O B O", "tags": "100011000101101101011011100110011111000111001110001001111000010000000100112112122211122211122211212112212121122112112112212212222112221121122211111111111111111111", "positions_angstrom": [[0.381, 4.158, 12.811], [8.499, 0.38, 6.708], [6.005, 5.307, 8.3], [9.253, 5.872, 7.243], [8.093, 2.444, 11.913], [7.007, 3.968, 10.174], [2.183, 1.842, 8.489], [8.112, 10.235, 8.151], [0.698, 2.908, 6.568], [6.262, 9.076, 9.772], [9.8, 2.844, 7.415], [9.765, 5.439, 10.782], [0.988, 1.858, 9.54], [5.594, 0.103, 7.682], [2.97, 3.073, 12.387], [9.117, 0.151, 11.63], [1.512, 9.627, 8.157], [6.535, 8.07, 11.023], [10.091, 1.973, 8.752], [9.342, 6.866, 10.123], [4.408, 3.845, 10.115], [7.318, 10.379, 5.696], [6.958, 1.012, 10.01], [4.16, 4.051, 11.715], [7.079, 8.756, 12.421], [7.854, 5.862, 6.411], [1.434, 7.113, 6.394], [0.921, 0.498, 10.365], [2.574, 8.459, 10.154], [1.994, 0.681, 6.128], [9.397, 4.352, 7.782], [1.468, 8.194, 11.369], [0.247, 0.287, 11.806], [1.312, 3.014, 12.16], [8.204, 6.555, 17.479], [5.25, 7.26, 11.514], [5.011, 2.874, 6.493], [5.503, 6.865, 6.193], [4.252, 7.87, 6.201], [7.852, 7.196, 10.688], [4.55, 6.496, 14.183], [1.158, 3.095, 10.555], [9.069, 6.907, 8.506], [4.816, 9.271, 5.485], [0.084, 7.821, 10.556], [3.756, 5.491, 12.091], [7.185, 3.756, 11.76], [2.5, 8.381, 8.549], [2.096, 2.129, 6.884], [8.59, 2.023, 6.686], [3.976, 7.085, 12.688], [5.71, 4.23, 5.912], [5.738, 3.947, 9.176], [9.734, 5.284, 12.423], [8.095, 4.777, 12.61], [7.723, 0.968, 11.442], [6.863, 9.784, 14.522], [1.685, 7.072, 8.013], [0.053, 6.23, 6.275], [9.991, 10.393, 6.402], [1.025, 9.971, 6.627], [5.653, 3.611, 12.39], [6.66, 10.376, 8.863], [6.28, 5.552, 6.699], [3.852, 8.416, 7.667], [5.303, 1.534, 5.611], [3.381, 3.003, 6.459], [5.571, 2.79, 8.038], [1.128, 8.597, 5.799], [0.703, 1.582, 12.704], [5.718, 0.02, 6.058], [2.946, 6.941, 5.708], [9.908, 5.137, 19.089], [7.003, 9.655, 16.509], [6.618, 9.057, 22.836], [10.09, 9.784, 18.82], [10.477, 6.986, 16.854], [6.615, 3.81, 22.837], [9.768, 6.546, 13.34], [8.368, 3.484, 24.648], [8.368, 8.736, 24.649], [4.866, 4.925, 23.131], [0.954, 7.414, 19.735], [3.463, 0.273, 18.699], [8.642, 0.704, 18.915], [10.116, 9.058, 22.832], [1.374, 1.042, 24.596], [8.366, 10.173, 23.122], [10.19, 3.745, 20.443], [2.997, 3.874, 20.336], [6.315, 3.375, 20.594], [10.12, 1.084, 22.641], [4.868, 1.042, 24.595], [3.114, 3.811, 22.838], [4.929, 9.884, 20.972], [6.42, 4.498, 18.842], [4.868, 10.172, 23.123], [6.924, 1.83, 19.546], [1.365, 3.482, 24.656], [5.172, 5.23, 16.872], [6.762, 9.886, 18.723], [6.617, 6.334, 22.646], [3.116, 7.588, 24.227], [8.584, 7.608, 20.365], [3.116, 2.335, 24.223], [5.273, 1.104, 18.437], [10.117, 2.338, 24.224], [5.517, 0.504, 16.619], [2.912, 0.758, 20.5], [1.362, 8.735, 24.65], [1.367, 4.923, 23.13], [1.126, 6.142, 18.263], [5.758, 8.066, 16.535], [3.119, 1.088, 22.635], [8.445, 10.096, 20.941], [10.251, 8.807, 20.468], [4.863, 3.482, 24.651], [7.859, 6.038, 19.322], [4.217, 6.977, 16.128], [10.12, 3.807, 22.837], [8.36, 1.045, 24.593], [1.364, 4.815, 21.077], [1.373, 6.295, 24.599], [1.366, 10.174, 23.122], [8.19, 4.413, 20.914], [3.121, 6.338, 22.643], [3.115, 9.063, 22.841], [10.116, 6.334, 22.646], [8.369, 6.294, 24.601], [1.467, 9.929, 21.02], [6.766, 8.928, 20.487], [6.615, 1.085, 22.637], [4.868, 8.732, 24.649], [6.618, 7.586, 24.228], [5.067, 2.962, 17.631], [9.712, 2.274, 19.328], [10.117, 7.59, 24.225], [6.202, 7.211, 19.733], [4.453, 2.272, 20.301], [6.615, 2.337, 24.221], [8.369, 4.924, 23.128], [4.867, 6.292, 24.605], [1.711, 2.321, 20.405], [4.792, 4.734, 21.006], [3.016, 8.383, 15.274], [4.111, 8.771, 13.17], [3.39, 9.262, 14.244], [6.79, 9.832, 13.194], [5.511, 4.254, 17.721], [8.74, 8.442, 16.188], [2.414, 4.595, 18.664], [0.876, 9.63, 16.098], [0.922, 9.432, 12.334], [7.362, 6.733, 14.356], [6.59, 0.537, 12.554], [8.388, 0.618, 17.009], [4.742, 1.843, 14.535], [3.582, 7.555, 20.215], [2.3, 7.282, 12.376], [2.778, 7.032, 17.592], [9.155, 7.338, 16.862], [3.019, 0.054, 14.407]]}, "run_times": ["melt and quench of 2 cells with the learned potential PET-MAD, 64 runs (162 atoms): 3,363 to 5,382 s each on 4 vCPUs (AMD EPYC).", "r²SCAN relaxation, 128 runs (162 atoms): 277 to 1,927 s each on 16 vCPUs (AMD EPYC, Intel Xeon).", "HSE06 single point, 4 runs (162 atoms): 402 to 919 s each on 16 vCPUs (AMD EPYC, Intel Xeon)."]}